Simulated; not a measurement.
{"formula": "W2Mo5", "space_group": "R-3m", "property": "Bader charges", "method": {"name": "r²SCAN, with Bader's analysis of the density", "program": "our DFT code", "known_error": "In our tests on over 100 crystals, our DFT code's and VASP's mean charges of an element differed by 0.01 e in the median, and by about 0.3 e at most, in perchlorates, where our DFT code's match a calculation with all the electrons."}, "notes": ["Sites are numbered by element in the order of the structure's list, and are given only where an element's atoms differ by 0.05 e or more.", "A Bader charge is not an oxidation state: in a salt it's usually smaller, and in an alloy it also counts how the atoms share the space.", "Our own script averages the atoms' charges, and gives any maximum of the density on a bond between two like atoms of a non-metal or metalloid to those atoms.", "Electrons between the atoms, as in an electride, count as an atom's unless the density has a maximum there.", "The values leave out spin–orbit coupling."], "values": {"mean_charges_e": {"W": -0.18, "Mo": 0.07}, "charges_of_unlike_sites_e": {"Mo1": 0.12, "Mo2": 0.09, "Mo3": 0.04}, "mean_basin_volumes_Å3": {"W": 16.9, "Mo": 15.2}}, "structure": {"cell": {"a": 4.465, "c": 19.123}, "sites": [["W", "6c", 0, 0, 0.4286], ["Mo", "3a", 0, 0, 0], ["Mo", "6c", 0, 0, 0.1429], ["Mo", "6c", 0, 0, 0.2858]], "relaxed_in": "r²SCAN", "starting_structure": "a calculated one from the Alexandria database"}, "ground_state": {"method": "r²SCAN", "program": "our DFT code", "energy_above_hull_meV_per_atom": 3, "magnetic_order": "none"}, "run_times": {"this_property": ["Our DFT code, r²SCAN single point with Bader charges (7 atoms, 864 k-points): 15 s on 4 vCPUs (AMD EPYC)."]}}